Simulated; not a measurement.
{"reaction": "Co(iPr-amd)2 → Co(iPr-amd) + iPr-amd", "what": "Loss of iPr-amd from bis(N,N'-diisopropylacetamidinato)cobalt as a radical, in the gas", "ligands": {"iPr-amd": "N,N'-diisopropylacetamidinato"}, "about": "Each species is calculated as one uncharged molecule in vacuum, in its lowest form found, whatever its form in a real solid, liquid or vapour. Molecules are chosen to fill series, and some have never been made.", "series": ["Loss of iPr-amd from M(iPr-amd)2 as a radical, in the gas", "Loss of X from CoX2 as a radical, in the gas"], "method": {"program": "The DFT code, in Gaussian basis sets, with all electrons and scalar relativity (X2C).", "structures": "Shapes, conformers and spins were searched with the learned potential OrbMol-v2. The lowest few of each spin were then relaxed in PBE0-D3(BJ), which also gave the harmonic vibrations. That used x2c-TZVPPall on C and H, and the energies' basis on other atoms.", "energies": "Single points on those structures, each with a search for lower electronic states, in x2c-TZVPPall (quadruple zeta from K on) with added diffuse functions, and with no counterpoise correction. Open shells are unrestricted, and so is a singlet where that lowers it. Each species has the spin that is lowest in ωB97M-V, which is the main method. ωB97M(2) is a double hybrid. Its second-order term can fail badly for a partly filled d shell, above all in the first row.", "thermal_terms": "An ideal gas at 1 bar, of rigid rotors with PBE0-D3(BJ)'s unscaled harmonic vibrations. The entropy of modes under about 100 cm⁻¹ is damped by Grimme's formula. Only one conformer counts, so entropies and free energies of floppy molecules are rough. All the methods share these terms, and the spin–orbit shift.", "charges_and_bond_orders": "Intrinsic charges and spin populations come from the DFT code's own form of intrinsic atomic orbitals, and bond orders are Wiberg–Mayer indices in similar orbitals.", "spin_orbit_coupling": "Only degenerate radicals' first-order lowering is counted, from their PBE0 orbitals, or for a free atom from the DFT code's built-in PBE atom."}, "check_against_measurements": "This reaction counts as unchecked, as the check had too few cases like it. On 30 measured transition metals' bond enthalpies (nearly all to F, Cl or methyl, and none of them to Zr or Hf), ωB97M-V is off by a mean of 18 kJ/mol (4.8%), and passes the marks that were set beforehand.", "check_of_the_search": "Of 139 random reactions that were searched again, with 2.5 times the effort and other random starts, 0 of 263 species and 2 of 32 saddles came out over 4 kJ/mol lower. The largest fall in a barrier was 41 kJ/mol (13%). The reaction enthalpies moved by a mean of 0.1 kJ/mol (0.04%). That leaves out 1 whose repeat hadn't ended.", "products_less_reactants": {"enthalpy_at_298_K_kJ_per_mol": {"ωB97M-V": 412.6, "PBE0-D3(BJ)": 408.5, "r²SCAN-D4": 396.4, "ωB97M(2)": 404.1}, "agreement": "The 4 values agree on its sign. They span 16 kJ/mol, or 4% of ωB97M-V's.", "its_parts_kJ_per_mol": {"ωB97M-V electronic energy": 422.0, "spin–orbit shift": 0.0, "PBE0-D3(BJ) zero-point energy": -7.5, "heating to 298 K": -1.9}, "PBE0-D3(BJ)_entropy_at_298_K_J_per_mol_K": 196, "ωB97M-V_Gibbs_energy_at_1_bar_kJ_per_mol": {"298 K": 354, "500 K": 310, "700 K": 266}, "D3(BJ)_dispersion's_part_of_PBE0's_value_kJ_per_mol": 25.4}, "the_broken_bond_in_PBE0-D3(BJ)": {"ligand": "iPr-amd", "binds": "by 2 of its 2 possible donor atoms", "distances_Å": {"Co–N": [2.012, 2.016]}, "sum_of_those_bonds'_orders": 0.69, "ligand's_intrinsic_charge_e": -0.59, "ligand's_Bader_charge_e": -0.61, "electronic_energy_to_part_the_unrelaxed_fragments_kJ_per_mol": 451, "their_relaxation_afterwards_kJ_per_mol": {"the rest": -3, "the ligand": -31}}, "ceilings_on_the_rate": {"method": "A rough ceiling, as no path was searched: the equilibrium constant, times the rate at which the two products would rejoin if every collision of hard spheres 5 Å across did so, and at most kT/h. A barrier to rejoining, a change of spin or the need to line up makes the real rate lower, perhaps by powers of ten. It's the forward rate alone, in the high-pressure limit, so a small molecule at a reactor's pressure can be far slower, and a surface far faster. The rates aren't checked against measurements, and an error of 10 kJ/mol changes one 8-fold at 300 °C. The methods share their entropies, whose error can be tenfold too, and isn't in the spread.", "200 °C": {"log10_of_the_rate_per_s": {"ωB97M-V": -25.3, "PBE0-D3(BJ)": -24.8, "r²SCAN-D4": -23.5, "ωB97M(2)": -24.3}, "spread_across_methods_in_powers_of_ten": 1.8, "in_ωB97M-V": {"set_by": "the products' parting", "ΔH_kJ_per_mol": 410, "log10_of_the_prefactor_of_exp(−ΔH/RT)_per_s": 20.0}}, "300 °C": {"log10_of_the_rate_per_s": {"ωB97M-V": -17.2, "PBE0-D3(BJ)": -16.9, "r²SCAN-D4": -15.8, "ωB97M(2)": -16.5}, "spread_across_methods_in_powers_of_ten": 1.5, "in_ωB97M-V": {"set_by": "the products' parting", "ΔH_kJ_per_mol": 409, "log10_of_the_prefactor_of_exp(−ΔH/RT)_per_s": 20.1}}, "400 °C": {"log10_of_the_rate_per_s": {"ωB97M-V": -11.6, "PBE0-D3(BJ)": -11.3, "r²SCAN-D4": -10.3, "ωB97M(2)": -10.9}, "spread_across_methods_in_powers_of_ten": 1.3, "in_ωB97M-V": {"set_by": "the products' parting", "ΔH_kJ_per_mol": 408, "log10_of_the_prefactor_of_exp(−ΔH/RT)_per_s": 20.1}}}, "species": [{"species": "Co(iPr-amd)2", "name": "bis(N,N'-diisopropylacetamidinato)cobalt", "formula": "C16H34CoN4", "spin": "quartet", "⟨S²⟩_in_ωB97M-V": 3.759, "spins_tried": ["doublet", "quartet"], "electronic_energies_of_other_low_spins_over_this_one_kJ_per_mol": {"doublet": {"ωB97M-V": 59.5, "PBE0-D3(BJ)": 60.4, "r²SCAN-D4": 37.2, "ωB97M(2)": 22.6}}, "starts_relaxed": {"by the learned potential": 98, "by DFT, until clearly higher": 4}, "in_PBE0-D3(BJ)": {"bonds_to_the_centre": [{"ligand": "iPr-amd", "count": 2, "binds": "by 2 of its 2 possible donor atoms", "distances_Å": {"Co–N": [2.012, 2.016]}, "sum_of_those_bonds'_orders": 0.69, "ligand's_intrinsic_charge_e": -0.59}], "angles_degrees": {"N–Co–N": [66, 134, 135, 136]}, "centre's_charge_e": {"intrinsic": 1.19, "Bader": 1.22}, "centre's_intrinsic_spin_population": 2.67, "dipole_moment_D": 0.09, "highest_filled_level_eV": -5.37, "orbital_gap_eV": 5.04, "zero_point_energy_kJ_per_mol": 1279.2, "entropy_at_298_K_J_per_mol_K": 772, "strongest_harmonic_infrared_bands_[cm⁻¹,km/mol]": [[1360, 192], [1460, 191], [1573, 1163], [3040, 188], [3119, 383]], "atoms_Å": "Co 0.000 0.000 0.000; C 3.150 0.797 -1.582; C 2.344 2.000 -1.123; C 3.024 2.693 0.052; N 1.020 1.557 -0.775; C -0.063 2.317 -0.751; C -0.120 3.748 -1.189; N -1.107 1.657 -0.277; C -2.446 2.180 -0.215; C -3.132 1.634 1.027; C -3.232 1.816 -1.471; H 3.211 0.060 -0.777; H 4.165 1.086 -1.862; H 2.673 0.318 -2.439; H 2.300 2.710 -1.962; H 4.037 3.013 -0.207; H 2.459 3.571 0.372; H 3.085 2.007 0.900; H -0.324 4.392 -0.331; H 0.814 4.069 -1.644; H -0.928 3.897 -1.906; H -2.421 3.275 -0.132; H -4.157 1.999 1.107; H -3.157 0.542 0.986; H -2.586 1.921 1.927; H -3.278 0.729 -1.573; H -4.253 2.203 -1.429; H -2.750 2.214 -2.366; C 0.171 -0.155 3.671; C 0.749 -1.334 2.905; C 2.272 -1.341 2.992; N 0.313 -1.261 1.536; C 0.045 -2.309 0.775; C 0.059 -3.720 1.277; N -0.241 -1.947 -0.466; C -0.688 -2.828 -1.511; C -2.182 -3.114 -1.395; C -0.363 -2.192 -2.852; H 0.488 -0.167 4.716; H 0.509 0.781 3.220; H -0.919 -0.169 3.635; H 0.376 -2.256 3.372; H 2.693 -2.191 2.451; H 2.670 -0.429 2.539; H 2.613 -1.389 4.029; H -0.741 -3.864 2.006; H -0.079 -4.438 0.472; H 1.001 -3.938 1.782; H -0.151 -3.786 -1.459; H -2.525 -3.768 -2.200; H -2.742 -2.177 -1.449; H -2.418 -3.590 -0.442; H -0.873 -1.230 -2.942; H 0.710 -2.012 -2.942; H -0.682 -2.829 -3.679"}}, {"species": "Co(iPr-amd)", "name": "(N,N'-diisopropylacetamidinato)cobalt", "formula": "C8H17CoN2", "spin": "triplet", "⟨S²⟩_in_ωB97M-V": 2.115, "spins_tried": ["singlet", "triplet", "quintet"], "electronic_energies_of_other_low_spins_over_this_one_kJ_per_mol": {"quintet": {"ωB97M-V": 24.6, "PBE0-D3(BJ)": 5.7, "r²SCAN-D4": 15.3, "ωB97M(2)": 32.4}, "broken-symmetry singlet (a mixture of spins, with ⟨S²⟩ = 0.94 in ωB97M-V)": {"ωB97M-V": 63.4, "PBE0-D3(BJ)": 60.1, "r²SCAN-D4": 59.1, "ωB97M(2)": 49.6}}, "starts_relaxed": {"by the learned potential": 78, "by DFT, until clearly higher": 5}, "in_PBE0-D3(BJ)": {"bonds_to_the_centre": [{"ligand": "iPr-amd", "count": 1, "binds": "by 2 of its 2 possible donor atoms", "distances_Å": {"Co–N": [1.955, 2.007]}, "sum_of_those_bonds'_orders": 0.82, "ligand's_intrinsic_charge_e": -0.54}], "angles_degrees": {"N–Co–N": [68]}, "centre's_charge_e": {"intrinsic": 0.55, "Bader": 0.59}, "centre's_intrinsic_spin_population": 1.91, "dipole_moment_D": 0.41, "highest_filled_level_eV": -4.33, "orbital_gap_eV": 2.77, "zero_point_energy_kJ_per_mol": 638.9, "entropy_at_298_K_J_per_mol_K": 501, "strongest_harmonic_infrared_bands_[cm⁻¹,km/mol]": [[1357, 104], [1461, 120], [1520, 232], [1568, 451], [3118, 155]], "atoms_Å": "Co 0.000 0.000 0.000; C 1.788 3.642 -0.340; C 2.138 2.448 0.541; C 1.622 2.650 1.955; N 1.590 1.225 0.017; C 2.112 0.521 -0.969; C 3.426 0.816 -1.629; N 1.334 -0.493 -1.341; C 1.713 -1.484 -2.315; C 2.428 -2.661 -1.659; C 0.474 -1.953 -3.058; H 2.185 3.516 -1.349; H 0.703 3.740 -0.418; H 2.191 4.571 0.073; H 3.234 2.376 0.601; H 1.888 1.801 2.587; H 0.532 2.737 1.945; H 2.032 3.559 2.399; H 3.261 1.137 -2.660; H 4.049 -0.078 -1.661; H 3.969 1.602 -1.110; H 2.394 -1.039 -3.054; H 2.715 -3.415 -2.396; H 1.768 -3.128 -0.923; H 3.328 -2.333 -1.134; H 0.724 -2.706 -3.808; H -0.021 -1.116 -3.551; H -0.235 -2.396 -2.352"}}, {"species": "iPr-amd", "name": "the neutral radical of the N,N'-diisopropylacetamidinato ligand", "formula": "C8H17N2", "smiles": "CC([N]C(C)C)=NC(C)C", "spin": "doublet", "⟨S²⟩_in_ωB97M-V": 0.785}], "run_times": ["search over shapes, conformers and spins, with the learned potential OrbMol-v2, 3 runs (27 to 55 atoms): 97 to 1,505 s each on 4 vCPUs (AMD EPYC).", "PBE0-D3(BJ) relaxations and vibrations, in the DFT code (55 atoms): 5,958 s on 32 vCPUs (AMD EPYC).", "single points in four functionals, with PBE0's charges and bond orders, in the DFT code, 2 runs (55 atoms): 1,092 to 1,360 s each on 32 vCPUs (AMD EPYC).", "PBE0-D3(BJ) relaxations and vibrations, in the DFT code (28 atoms): 2,983 s on 16 vCPUs (AMD EPYC).", "single points in four functionals, with PBE0's charges and bond orders, in the DFT code, 3 runs (28 atoms): 826 to 962 s each on 16 vCPUs (AMD EPYC).", "PBE0-D3(BJ) relaxations and vibrations, in the DFT code (27 atoms): 157 s on 8 vCPUs (AMD EPYC).", "single points in four functionals, with PBE0's charges and bond orders, in the DFT code (27 atoms): 99 s on 8 vCPUs (AMD EPYC).", "PBE0-D3(BJ) single points of the two unrelaxed fragments, in the DFT code (28 atoms): 45 s on 16 vCPUs (AMD EPYC)."]}